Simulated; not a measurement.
{"formula": "Y3Pt3Al", "space_group": "Cmcm", "property": "Bader charges", "method": {"name": "r²SCAN, with Bader's analysis of the density", "program": "our DFT code", "known_error": "In our tests on over 100 crystals, our DFT code's and VASP's mean charges of an element differed by 0.01 e in the median, and by about 0.3 e at most, in perchlorates, where our DFT code's match a calculation with all the electrons."}, "notes": ["Sites are numbered by element in the order of the structure's list, and are given only where an element's atoms differ by 0.05 e or more.", "A Bader charge is not an oxidation state: in a salt it's usually smaller, and in an alloy it also counts how the atoms share the space.", "Our own script averages the atoms' charges, and gives any maximum of the density on a bond between two like atoms of a non-metal or metalloid to those atoms.", "Electrons between the atoms, as in an electride, count as an atom's unless the density has a maximum there.", "The values leave out spin–orbit coupling."], "values": {"mean_charges_e": {"Y": 1.73, "Pt": -2.24, "Al": 1.51}, "charges_of_unlike_sites_e": {"Pt1": -1.97, "Pt2": -2.37}, "mean_basin_volumes_Å3": {"Y": 15.7, "Pt": 30.9, "Al": 10.6}}, "structure": {"cell": {"a": 4.001, "b": 10.471, "c": 14.35}, "sites": [["Y", "4c", 0, 0.0149, 0.25], ["Y", "8f", 0, 0.2894, 0.1083], ["Pt", "4c", 0, 0.7388, 0.25], ["Pt", "8f", 0, 0.4248, 0.5884], ["Al", "4a", 0, 0, 0]], "relaxed_in": "r²SCAN", "starting_structure": "a calculated one from the Alexandria database"}, "ground_state": {"method": "r²SCAN", "program": "our DFT code", "energy_above_hull_meV_per_atom": 61, "magnetic_order": "none"}, "run_times": {"this_property": ["Our DFT code, r²SCAN single point with Bader charges (14 atoms, 288 k-points): 15 s on 16 vCPUs (AMD EPYC)."]}}